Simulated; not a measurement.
{"formula": "RbKZrBr6", "space_group": "P-31c", "property": "orbital make-up of the electronic states", "method": {"name": "r²SCAN+rVV10, with Löwdin's projections of the states", "program": "our DFT code", "known_error": "In our tests on 61 crystals, our DFT code and VASP agreed within 0.05 eV on a centre and 1 point on a share nine times in ten, but another choice of orbitals often changes a share by 10 to 60% of itself, and typically moves a centre by 0.1 eV, or by 0.3 for an early metal's d and 0.7 for a metal's p."}, "notes": ["Our DFT code projects the states on free atoms' orbitals, made orthogonal by Löwdin's method, and our own script averages over energy, so counts and shares are approximate.", "A shell's centre is the mean energy of the middle 80% of its filled states, over all its element's atoms, and its marks are the means around their 10% and 90% points. Its count includes its share of the bonds, so a formally empty shell has one too.", "Energies are from the valence-band top, and states are counted down to −17 eV. A shell may have gaps between its marks, so its centre is a mean and needn't be a level. Weight in a distant band can pull a mark far out, and the centre too.", "The shares of the highest filled and the lowest empty state are means over any states that are degenerate with them. Those within 0.3 eV can differ, since a flatter band nearby can outweigh that state.", "The rest of the states lies in shells that aren't named, such as most elements' outer s, or in no orbital, as between the atoms. Most metals' empty p shells aren't projected on, so their neighbours' counts and shares take in part of that weight.", "These states are calculated without spin–orbit coupling, which would split Br 4p and Rb 4p.", "The remaining notes are on the crystal's structure and ground state.", "The gap of a halide in r²SCAN+rVV10 is typically 25 to 35% too narrow, by our tests."], "values": {"filled_shells": {"Rb 4p": {"electrons_per_atom": 6.0, "centre_eV": -9.1, "lower_mark_eV": -9.1, "upper_mark_eV": -9.1}, "K 3p": {"electrons_per_atom": 6.0, "centre_eV": -11.77, "lower_mark_eV": -11.8, "upper_mark_eV": -11.7}, "Zr 4d": {"electrons_per_atom": 2.5, "centre_eV": null, "lower_mark_eV": null, "upper_mark_eV": -1.7}, "Br 4p": {"electrons_per_atom": 5.5, "centre_eV": -1.2, "lower_mark_eV": -2.4, "upper_mark_eV": -0.2}}, "shares_within_0.3_eV_of_the_valence_band_top_percent": {"Br 4p": 99, "the rest": 1}, "shares_within_0.3_eV_of_the_conduction_band_bottom_percent": {"Zr 4d": 78, "Br 4p": 17, "the rest": 5}, "shares_of_the_highest_filled_state_percent": {"Br 4p": 99, "the rest": 1}, "shares_of_the_lowest_empty_state_percent": {"Zr 4d": 79, "Br 4p": 16, "the rest": 6}}, "structure": {"cell": {"a": 7.911, "c": 12.642}, "sites": [["Rb", "2b", 0, 0, 0], ["K", "2c", "1/3", "2/3", 0.25], ["Zr", "2d", "2/3", "1/3", 0.25], ["Br", "12i", 0.0583, 0.3992, 0.6291]], "relaxed_in": "r²SCAN+rVV10", "starting_structure": "a calculated one from the Alexandria database"}, "ground_state": {"method": "r²SCAN+rVV10", "program": "our DFT code", "energy_above_hull_meV_per_atom": 67, "magnetic_order": "none"}, "notes_on_the_results": {"notes": ["Part of Zr 4d lies far down, among the s bands, which pull its lower mark down to −9.2 eV, and can pull its centre too, which comes out at −2.44 eV, so neither is given as a value.", "The highest energy at which Rb 4p holds most of the states is −9.08 eV, and the next band begins 6.10 eV above that. The highest energy at which K 3p holds most of the states is −11.73 eV, and the next band begins 2.55 eV above that."]}, "run_times": {"this_property": ["Our DFT code, r²SCAN+rVV10 single point with density of states (18 atoms, 48 k-points, 320-point k-mesh for the density of states): 43 s on 16 vCPUs (Intel Xeon)."]}}